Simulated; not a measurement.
{"formula": "CsRb2F3", "space_group": "Immm", "property": "Bader charges", "method": {"name": "r²SCAN, with Bader's analysis of the density", "program": "our DFT code", "known_error": "In our tests on over 100 crystals, our DFT code's and VASP's mean charges of an element differed by 0.01 e in the median, and by about 0.3 e at most, in perchlorates, where our DFT code's match a calculation with all the electrons."}, "notes": ["A Bader charge is not an oxidation state: in a salt it's usually smaller, and in an alloy it also counts how the atoms share the space.", "Our own script averages the atoms' charges, and gives any maximum of the density on a bond between two like atoms of a non-metal or metalloid to those atoms.", "The remaining notes are on the crystal's structure and ground state.", "The gap of a halide in r²SCAN is typically 25 to 35% too narrow, by our tests."], "structure": {"cell": {"a": 4.069, "b": 5.78, "c": 12.237}, "sites": [["Cs", "2a", 0, 0, 0], ["Rb", "4i", 0, 0, 0.3336], ["F", "2d", 0.5, 0, 0.5], ["F", "4j", 0.5, 0, 0.1779]], "relaxed_in": "r²SCAN", "starting_structure": "a calculated one from the Alexandria database"}, "values": {"mean_charges_e": {"Cs": 0.89, "Rb": 0.88, "F": -0.89}, "mean_basin_volumes_Å3": {"Cs": 35.1, "Rb": 26.8, "F": 18.3}}, "ground_state": {"method": "r²SCAN", "program": "our DFT code", "energy_above_hull_meV_per_atom": 8, "magnetic_order": "none"}, "run_times": {"this_property": ["Our DFT code, r²SCAN single point with Bader charges (6 atoms, 243 k-points): 11 s on 4 vCPUs (Intel Xeon)."]}}